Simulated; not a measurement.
{"formula": "La8Au2C", "space_group": "C2/m", "property": "electric field gradients and quadrupole couplings", "method": {"name": "r²SCAN", "program": "dft", "known_error": "These runs use the DFT code's usual PAW data, as the ground state did."}, "notes": ["The gradients are for atoms at rest. Vzz is the tensor's principal value of largest size. A coupling is the size of eQVzz/h, for the isotope's tabulated quadrupole moment Q (Stone, IAEA, INDC(NDS)-0833, 2021). A site's number counts its element's sites in the structure's order.", "Spin–orbit coupling is left out, which can move the gradients at and beside Au. In our tests it moved some heavy elements' by next to nothing, and Bi's in Bi₂Se₃ by over half.", "The gradients are those of the magnetic state, whose order, uneven filling of the orbitals or slight distortion can give a site a gradient or an asymmetry that the structure's symmetry forbids. Where it makes a site's atoms differ, the largest is given. An NQR line leaves out the hyperfine field of that order, which would split it.", "The remaining notes are on the crystal's structure and ground state.", "r²SCAN can give a metal moments that are too large, or that the real one lacks, and can choose the wrong order."], "caution": "Some of these results are doubtful; see the notes after them.", "values": {"sites": {"La1": {"Vzz_1e21_V_per_m2": 8.0, "asymmetry": 0.12, "isotope": "139La", "quadrupole_coupling_size_MHz": 39.8, "highest_NQR_line_MHz": 8.52}, "La2": {"Vzz_1e21_V_per_m2": -11.9, "asymmetry": 0.11, "isotope": "139La", "quadrupole_coupling_size_MHz": 59.3, "highest_NQR_line_MHz": 12.7}, "La3": {"Vzz_1e21_V_per_m2": 5.61, "asymmetry": 0.17, "isotope": "139La", "quadrupole_coupling_size_MHz": 27.9, "highest_NQR_line_MHz": 5.97}, "La4": {"Vzz_1e21_V_per_m2": 13.8, "asymmetry": 0.16, "isotope": "139La", "quadrupole_coupling_size_MHz": 68.7, "highest_NQR_line_MHz": 14.7}, "Au": {"Vzz_1e21_V_per_m2": 22.3, "asymmetry": 0.36, "Vzz_axis": "along b", "isotope": "197Au", "quadrupole_coupling_size_MHz": 294, "highest_NQR_line_MHz": 150}, "C": {"Vzz_1e21_V_per_m2": -0.6, "asymmetry": 0.29}}}, "structure": {"cell": {"a": 19.222, "b": 3.954, "c": 9.366, "beta": 94.43}, "sites": [["La", "4i", 0.0924, 0, 0.528], ["La", "4i", 0.1346, 0, 0.9863], ["La", "4i", 0.2824, 0, 0.6651], ["La", "4i", 0.4835, 0, 0.8072], ["Au", "4i", 0.3329, 0, 0.2588], ["C", "2a", 0, 0, 0]], "relaxed_in": "r²SCAN", "starting_structure": "a calculated one from the Alexandria database"}, "ground_state": {"method": "r²SCAN", "program": "dft", "energy_above_hull_meV_per_atom": null, "magnetic_order": "antiferromagnetic"}, "notes_on_the_results": {"notes": ["By Löwdin's projections in the DFT code, Au's d orbitals hold 9.53 electrons, and dxy + dx²−y² − (dxz + dyz)/2 − dz² is 0.00, with z along the axis of Vzz. These counts move charge from anions to cations, so they compare only between sites with like neighbours, and to about 0.03 electron. A positive imbalance makes Vzz more positive, but uneven p orbitals, which aren't counted, often outweigh it.", "The gradient at Au is less sure than the known error says. Those of linear gold(I) were 11 to 38% too small, and those of square-planar gold(III) up to 1.9 mm/s off, most of all where the measured one is near zero.", "At La1, La2, La3, La4 and C, a coarser mesh of k-points may change the gradient by up to a quarter, or by 0.04 × 10²¹ V/m² where it is small.", "The remaining notes are on the crystal's structure and ground state.", "We don't give the energy above the hull, which is in doubt."]}, "run_times": {"this_property": ["r²SCAN single point with electric field gradients (22 atoms, 320 k-points, spin-polarised): 5.9 min on 16 vCPUs (Intel Xeon).", "r²SCAN single point with electric field gradients on a coarser k-mesh as a check (22 atoms, 135 k-points, spin-polarised): 2.8 min on 16 vCPUs (Intel Xeon).", "r²SCAN single point (22 atoms, 135 k-points, spin-polarised): 14 min on 16 vCPUs (AMD EPYC).", "Together these used 6.2 vCPU-hours."]}}